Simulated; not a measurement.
{"formula": "Sr6ZrO8", "space_group": "Fm-3m", "property": "barrier to an ion's migration", "of": {"ion": "Sr", "charge": 2, "mechanism": "interstitial", "path": "the easiest"}, "method": {"name": "HSE06 in a supercell, on paths from nudged elastic bands in the learned potential PET-MAD", "program": "The DFT code, with UPET 0.3.1 and ASE 3.30 for the paths", "known_error": ""}, "notes": ["The barrier is the least energy, above the lowest form of one isolated interstitial, at which the hops that were found join into an endless path. The energy to make the interstitial, its binding to other defects, and zero-point motion are left out.", "The potential's own figures and the hops' lengths come from structures that the learned potential PET-MAD relaxed and DFT didn't. The potential was trained on r²SCAN, and has no notion of charge.", "HSE06 samples the supercell's whole zone with one special k-point.", "Fixed settings of the search for hops, unless a run says otherwise: BFGS relaxes the defect's forms to 0.015 eV/Å or for 150 steps, whichever comes first. Each hop is first relaxed halfway along, in up to 5 of the roomiest ways past the atoms in between. Only hops that may bear on a barrier, and a few more, get a band, by one of those ways. Another way gets one only if its middle lies below that band's top, so a lower way can be missed. A band starts with 5 to 9 images between its ends, and has springs of 1 eV/Å² and the improved tangent. FIRE moves it to 0.3 eV/Å or for 25 steps, and then, with its top image climbing and looser limits for the others, to 0.04 eV/Å or for 80 steps. A band that passes a resting place is split there. A top image that hasn't settled is then moved on its own, by BFGS. A hop is given up if its ends relax to other places, if over 0.12 eV/Å is left on its top image, or if an atom jumps over 2.2 Å between images. In a larger cell BFGS relaxes each form and saddle to 0.01 eV/Å or for 110 steps, with a saddle kept from moving along its unstable mode, or along its band if none is found. It counts as lost there if its fastest atom's distance to one of its 4 nearest neighbours changes by over 0.3 Å. Any band still running 120 minutes into the search is stopped, and so is any relaxation at 180 minutes.", "Fixed settings of the denser bands in PET-MAD: up to 12 hops that still have no saddle, and may decide the easiest path or the barrier that was asked for, get such bands from two starts, and keep the lower. Those have 7 to 35 images between their ends, whatever number the run has set, and springs of 5 eV/Å². FIRE moves them whole for up to 250 steps, and only then do their top images climb, by BFGS. They are given up 220 minutes into the search, and in this potential the search's other two limits on time are 180 minutes longer than usual.", "Fixed settings of DFT's correction of a hop: it takes up to 10 quasi-Newton steps, which start from the potential's force constants and move no atom over 0.2 Å. They end once the next is predicted to change the energy by under 0.02 eV, or 0.06 after the last that is allowed, and that change is added. A saddle whose first forces reach 0.15 eV/Å (rms) is also tested by a step off it, if any step is left. HSE06 takes its own such steps after the semilocal functional's, from that one's geometry and force constants wherever it has settled the cell.", "The remaining notes are on the crystal's structure and ground state.", "The gap in r²SCAN is typically 20 to 30% too narrow, by our tests."], "caution": "Some of these results are doubtful; see the notes after them.", "values": {"barrier_eV": 2.86, "path_crosses_the_crystal": "in all three directions", "hops_calculated_in_DFT": [{"between": "two like interstitial sites", "atoms_move_by_Å": [3.59, 3.58], "saddle_above_the_lowest_form_eV": 2.86}], "neighbours_of_the_ion_that_moves_farthest": {"at_the_limiting_saddle": "3 O at 2.29 to 2.54 Å, 1 more O at 2.71 Å and 2 Sr at 3.02 Å", "nearest_other_atom_there": "O at 3.60 Å", "nearest_O_there_had_they_not_moved": "2.17 to 2.67 Å"}, "by_the_learned_potential_alone": {"barrier_without_size_correction_eV": 2.93, "energies_along_the_limiting_hop_without_size_correction_eV": [0.0, 0.24, 1.23, 2.42, 2.93, 2.63, 1.47, 0.32, 0.0], "limiting_hop_bows_by_Å": 0.5}}, "structure": {"cell": {"a": 10.145}, "sites": [["Sr", "24d", 0, 0.25, 0.25], ["Zr", "4a", 0, 0, 0], ["O", "8c", 0.25, 0.25, 0.25], ["O", "24e", 0.211, 0, 0]], "relaxed_in": "r²SCAN", "starting_structure": "a calculated one from the Alexandria database"}, "ground_state": {"method": "r²SCAN", "program": "dft", "energy_above_hull_meV_per_atom": 19, "magnetic_order": "none"}, "notes_on_the_results": {"notes": ["The supercell has 60 atoms and repeats every 10.1 Å, with the crystal's lattice held. The interstitial is made by adding Sr²⁺, against a uniform background charge, so no polaron goes with it. The lattice is r²SCAN's, and HSE06's own could give another barrier. The potential has no notion of charge, so its own energies may be those of another charge.", "As the potential relaxes it in this supercell, without DFT, the interstitial is at (0.00, 0.00, 0.50), with 6 O at 2.58 to 2.87 Å and 12 Sr at 3.61 to 3.76 Å.", "The barrier isn't corrected for the strain between the defect and its periodic copies, which is often worth 0.1 eV. The potential's correction, from a cell of 240 atoms (17.6 Å), wasn't applied, since not every form and saddle could be followed into that cell. By a sum over point charges, the charge's interaction with its copies makes the barrier too high by about 0.7 eV divided by the static permittivity, which wasn't calculated.", "For comparison, r²SCAN by the DFT code puts the limiting saddle 2.94 eV above the same form of the interstitial, in the same supercell, where HSE06 has 2.86.", "On the interstitial as r²SCAN had relaxed it, HSE06 found forces of 0.09 eV/Å (rms), and took 2 steps, which moved atoms by up to 0.04 Å. On the saddle as r²SCAN had relaxed it, HSE06 found forces of 0.08 eV/Å (rms), and took 1 step, which moved atoms by up to 0.10 Å.", "In the supercell the potential has 2.93 eV for the saddle that limits its own easiest path, and on the same structures, with no atom moved, a second potential, PET-OMat, has 3.07 eV.", "The search follows a limited number of forms and hops, and can miss a lower path. Of 2 candidate hops, all were followed to a saddle, and 1 of those proved to be several hops in a row."]}, "run_times": {"this_property": ["HSE06 single point, 6 runs: from 10 s (15 atoms, 16 k-points) to 38 s (61 atoms, 1 k-point, charged cell) on 16 vCPUs (AMD EPYC), summing to 2.8 min.", "r²SCAN single point, 5 runs: from 6 s (15 atoms, 16 k-points) to 21 s (61 atoms, 1 k-point, charged cell) on 4 vCPUs (AMD EPYC), summing to 77 s.", "The learned potential PET-MAD, relaxations and nudged elastic bands for an interstitial's hops, then single points of the smaller cell in PET-OMat (61 atoms, at least 2 paths, minima and saddles relaxed again with 241 atoms): 38 min on 16 vCPUs (AMD EPYC).", "The learned potential PET-MAD, finite-difference Hessian to precondition DFT's steps, 2 runs (61 atoms): 44 to 48 s each on 4 vCPUs (AMD EPYC).", "Together these used 11 vCPU-hours."]}}